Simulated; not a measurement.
{"series": "Ions by the loss of Br from RhCl₃₋ₙBrₙ, in the gas", "what_changes": "the number of Cl ligands that Br replaces, n", "about": "These values are gathered from the members' own records, and the series may have further members that aren't given here. A pair of members is compared in the methods that have both. The methods disagree on it if two put it in opposite orders, each by more than any stated margin, and it's otherwise too close to tell if one is within that margin. Signs are counted likewise. A percentage is null where the mean size is within the margin. Agreement between methods doesn't show that they're right.", "quantities": [{"quantity": "the threshold at 0 K of dissociative attachment, with the electron on what is lost, in eV", "methods_and_checks": ["A threshold is the least energy that an electron has to bring for the parts at rest, with no barrier or resonance calculated, and a negative one means that the step gives out energy. Single points in PySCF, in a triple-zeta basis with diffuse functions (quadruple zeta for CCSD(T)), on ωB97X-D3(BJ) structures, with a shared spin–orbit shift and, unless the value is vertical, zero-point energy. A member may never have been made. Each ion has the lowest form that any start reached. Other isomers weren't searched for, and may lie lower. Thresholds of attachment aren't checked against measurements."], "members": [{"member": "e⁻ + RhCl2Br → RhCl2 + Br⁻", "note": "The methods disagree on the spin of RhCl2Br: the triplet is lower in PBE0-D3(BJ) and r²SCAN-D4, by up to 0.27 eV. The relaxed RhCl2Br is taken as the singlet in every method. The methods disagree on the spin of RhCl2Br: the quintet is lower in r²SCAN-D4, by up to 0.03 eV. The relaxed RhCl2Br is taken as the singlet in every method.", "ωB97M-V": -1.81, "PBE0-D3(BJ)": -1.68, "r²SCAN-D4": -1.43, "B2GP-PLYP-D3(BJ)": -1.35, "CCSD(T)": -1.61}, {"member": "e⁻ + RhClBr2 → RhClBr + Br⁻", "note": "The methods disagree on the spin of RhClBr2: the triplet is lower in PBE0-D3(BJ) and r²SCAN-D4, by up to 0.22 eV. The relaxed RhClBr2 is taken as the singlet in every method. The methods disagree on the spin of RhClBr2: the quintet is lower in r²SCAN-D4, by up to 0.05 eV. The relaxed RhClBr2 is taken as the singlet in every method.", "ωB97M-V": -1.73, "PBE0-D3(BJ)": -1.6, "r²SCAN-D4": -1.37, "B2GP-PLYP-D3(BJ)": -1.21, "CCSD(T)": -1.5}, {"member": "e⁻ + RhBr3 → RhBr2 + Br⁻", "note": "The methods disagree on the spin of RhBr3: the triplet is lower in PBE0-D3(BJ) and r²SCAN-D4, by up to 0.19 eV. The relaxed RhBr3 is taken as the singlet in every method. The methods disagree on the spin of RhBr3: the quintet is lower in r²SCAN-D4, by up to 0.06 eV. The relaxed RhBr3 is taken as the singlet in every method.", "ωB97M-V": -1.66, "PBE0-D3(BJ)": -1.54, "r²SCAN-D4": -1.33, "B2GP-PLYP-D3(BJ)": -1.08, "CCSD(T)": -1.41}], "agreement": {"margin": 0.05, "all methods": {"on_each_member's_sign": {"agree": 3, "disagree": 0}, "on_each_pair's_order": {"agree": 2, "disagree": 0, "too_close_to_tell": 1}}, "PBE0-D3(BJ) against ωB97M-V": {"on_each_member's_sign": {"agree": 3, "disagree": 0}, "on_each_pair's_order": {"agree": 3, "disagree": 0}, "mean_difference": 0.127, "mean_absolute_difference_as_percent_of_the_mean_size": 7.3, "mean_absolute_difference_in_changes_between_members_as_percent_of_their_mean_size": 6.7}, "r²SCAN-D4 against ωB97M-V": {"on_each_member's_sign": {"agree": 3, "disagree": 0}, "on_each_pair's_order": {"agree": 2, "disagree": 0, "too_close_to_tell": 1}, "mean_difference": 0.357, "mean_absolute_difference_as_percent_of_the_mean_size": 20.6, "mean_absolute_difference_in_changes_between_members_as_percent_of_their_mean_size": 33.3}, "B2GP-PLYP-D3(BJ) against ωB97M-V": {"on_each_member's_sign": {"agree": 3, "disagree": 0}, "on_each_pair's_order": {"agree": 3, "disagree": 0}, "mean_difference": 0.52, "mean_absolute_difference_as_percent_of_the_mean_size": 30.0, "mean_absolute_difference_in_changes_between_members_as_percent_of_their_mean_size": 80.0}, "CCSD(T) against ωB97M-V": {"on_each_member's_sign": {"agree": 3, "disagree": 0}, "on_each_pair's_order": {"agree": 3, "disagree": 0}, "mean_difference": 0.227, "mean_absolute_difference_as_percent_of_the_mean_size": 13.1, "mean_absolute_difference_in_changes_between_members_as_percent_of_their_mean_size": 33.3}}}, {"quantity": "the threshold at 0 K of dissociative ionisation, in eV", "methods_and_checks": ["A threshold is the least energy that an electron has to bring for the parts at rest, with no barrier or resonance calculated, and a negative one means that the step gives out energy. Single points in PySCF, in a triple-zeta basis with diffuse functions (quadruple zeta for CCSD(T)), on ωB97X-D3(BJ) structures, with a shared spin–orbit shift and, unless the value is vertical, zero-point energy. A member may never have been made. Each ion has the lowest form that any start reached. Other isomers weren't searched for, and may lie lower. The check that follows covers only the members that are marked as within it. On 16 measured thresholds of dissociative ionisation (of halomethanes, three hydrides and three carbonyls), ωB97M-V is off by a mean of 0.25 eV (2.1%), which passes the limit of 3% that was set beforehand, as do its trends."], "members": [{"member": "e⁻ + RhCl2Br → RhCl2⁺ + Br + 2 e⁻", "note": "The methods disagree on the spin of RhCl2Br: the triplet is lower in PBE0-D3(BJ) and r²SCAN-D4, by up to 0.27 eV. The relaxed RhCl2Br is taken as the singlet in every method. The methods disagree on the spin of RhCl2Br: the quintet is lower in r²SCAN-D4, by up to 0.03 eV. The relaxed RhCl2Br is taken as the singlet in every method. Its own record has more doubts.", "ωB97M-V": 11.76, "PBE0-D3(BJ)": 11.58, "r²SCAN-D4": 11.57, "B2GP-PLYP-D3(BJ)": 11.79, "CCSD(T)": 11.77}, {"member": "e⁻ + RhClBr2 → RhClBr⁺ + Br + 2 e⁻", "note": "The methods disagree on the spin of RhClBr2: the triplet is lower in PBE0-D3(BJ) and r²SCAN-D4, by up to 0.22 eV. The relaxed RhClBr2 is taken as the singlet in every method. The methods disagree on the spin of RhClBr2: the quintet is lower in r²SCAN-D4, by up to 0.05 eV. The relaxed RhClBr2 is taken as the singlet in every method. Its own record has more doubts.", "ωB97M-V": 11.46, "PBE0-D3(BJ)": 11.47, "r²SCAN-D4": 11.57, "B2GP-PLYP-D3(BJ)": 11.78, "CCSD(T)": 11.55}, {"member": "e⁻ + RhBr3 → RhBr2⁺ + Br + 2 e⁻", "note": "The methods disagree on the spin of RhBr3: the triplet is lower in PBE0-D3(BJ) and r²SCAN-D4, by up to 0.19 eV. The relaxed RhBr3 is taken as the singlet in every method. The methods disagree on the spin of RhBr3: the quintet is lower in r²SCAN-D4, by up to 0.06 eV. The relaxed RhBr3 is taken as the singlet in every method. Its own record has more doubts.", "ωB97M-V": 11.25, "PBE0-D3(BJ)": 11.26, "r²SCAN-D4": 11.35, "B2GP-PLYP-D3(BJ)": 11.64, "CCSD(T)": 11.34}], "agreement": {"margin": 0.05, "all methods": {"on_each_member's_sign": {"agree": 3, "disagree": 0}, "on_each_pair's_order": {"agree": 2, "disagree": 0, "too_close_to_tell": 1}}, "PBE0-D3(BJ) against ωB97M-V": {"on_each_member's_sign": {"agree": 3, "disagree": 0}, "on_each_pair's_order": {"agree": 3, "disagree": 0}, "mean_difference": -0.0533, "mean_absolute_difference_as_percent_of_the_mean_size": 0.6, "mean_absolute_difference_in_changes_between_members_as_percent_of_their_mean_size": 37.3}, "r²SCAN-D4 against ωB97M-V": {"on_each_member's_sign": {"agree": 3, "disagree": 0}, "on_each_pair's_order": {"agree": 2, "disagree": 0, "too_close_to_tell": 1}, "mean_difference": 0.00667, "mean_absolute_difference_as_percent_of_the_mean_size": 1.2, "mean_absolute_difference_in_changes_between_members_as_percent_of_their_mean_size": 58.8}, "B2GP-PLYP-D3(BJ) against ωB97M-V": {"on_each_member's_sign": {"agree": 3, "disagree": 0}, "on_each_pair's_order": {"agree": 2, "disagree": 0, "too_close_to_tell": 1}, "mean_difference": 0.247, "mean_absolute_difference_as_percent_of_the_mean_size": 2.1, "mean_absolute_difference_in_changes_between_members_as_percent_of_their_mean_size": 70.6}, "CCSD(T) against ωB97M-V": {"on_each_member's_sign": {"agree": 3, "disagree": 0}, "on_each_pair's_order": {"agree": 3, "disagree": 0}, "mean_difference": 0.0633, "mean_absolute_difference_as_percent_of_the_mean_size": 0.6, "mean_absolute_difference_in_changes_between_members_as_percent_of_their_mean_size": 15.7}}}, {"quantity": "the threshold at 0 K of dissociative attachment, with the electron on what remains, in eV", "methods_and_checks": ["A threshold is the least energy that an electron has to bring for the parts at rest, with no barrier or resonance calculated, and a negative one means that the step gives out energy. Single points in PySCF, in a triple-zeta basis with diffuse functions (quadruple zeta for CCSD(T)), on ωB97X-D3(BJ) structures, with a shared spin–orbit shift and, unless the value is vertical, zero-point energy. A member may never have been made. Each ion has the lowest form that any start reached. Other isomers weren't searched for, and may lie lower. Thresholds of attachment aren't checked against measurements."], "members": [{"member": "e⁻ + RhCl2Br → RhCl2⁻ + Br", "note": "The methods disagree on the spin of RhCl2Br: the triplet is lower in PBE0-D3(BJ) and r²SCAN-D4, by up to 0.27 eV. The relaxed RhCl2Br is taken as the singlet in every method. The methods disagree on the spin of RhCl2Br: the quintet is lower in r²SCAN-D4, by up to 0.03 eV. The relaxed RhCl2Br is taken as the singlet in every method.", "ωB97M-V": -1.96, "PBE0-D3(BJ)": -1.59, "r²SCAN-D4": -1.29, "B2GP-PLYP-D3(BJ)": -1.58, "CCSD(T)": -1.74}, {"member": "e⁻ + RhClBr2 → RhClBr⁻ + Br", "note": "The methods disagree on the spin of RhClBr2: the triplet is lower in PBE0-D3(BJ) and r²SCAN-D4, by up to 0.22 eV. The relaxed RhClBr2 is taken as the singlet in every method. The methods disagree on the spin of RhClBr2: the quintet is lower in r²SCAN-D4, by up to 0.05 eV. The relaxed RhClBr2 is taken as the singlet in every method.", "ωB97M-V": -1.97, "PBE0-D3(BJ)": -1.58, "r²SCAN-D4": -1.27, "B2GP-PLYP-D3(BJ)": -1.5, "CCSD(T)": -1.71}, {"member": "e⁻ + RhBr3 → RhBr2⁻ + Br", "note": "The methods disagree on the spin of RhBr3: the triplet is lower in PBE0-D3(BJ) and r²SCAN-D4, by up to 0.19 eV. The relaxed RhBr3 is taken as the singlet in every method. The methods disagree on the spin of RhBr3: the quintet is lower in r²SCAN-D4, by up to 0.06 eV. The relaxed RhBr3 is taken as the singlet in every method.", "ωB97M-V": -1.98, "PBE0-D3(BJ)": -1.59, "r²SCAN-D4": -1.27, "B2GP-PLYP-D3(BJ)": -1.44, "CCSD(T)": -1.69}], "agreement": {"margin": 0.05, "all methods": {"on_each_member's_sign": {"agree": 3, "disagree": 0}, "on_each_pair's_order": {"agree": 0, "disagree": 0, "too_close_to_tell": 3}}, "PBE0-D3(BJ) against ωB97M-V": {"on_each_member's_sign": {"agree": 3, "disagree": 0}, "on_each_pair's_order": {"agree": 0, "disagree": 0, "too_close_to_tell": 3}, "mean_difference": 0.383, "mean_absolute_difference_as_percent_of_the_mean_size": 19.5, "mean_absolute_difference_in_changes_between_members_as_percent_of_their_mean_size": null}, "r²SCAN-D4 against ωB97M-V": {"on_each_member's_sign": {"agree": 3, "disagree": 0}, "on_each_pair's_order": {"agree": 0, "disagree": 0, "too_close_to_tell": 3}, "mean_difference": 0.693, "mean_absolute_difference_as_percent_of_the_mean_size": 35.2, "mean_absolute_difference_in_changes_between_members_as_percent_of_their_mean_size": null}, "B2GP-PLYP-D3(BJ) against ωB97M-V": {"on_each_member's_sign": {"agree": 3, "disagree": 0}, "on_each_pair's_order": {"agree": 0, "disagree": 0, "too_close_to_tell": 3}, "mean_difference": 0.463, "mean_absolute_difference_as_percent_of_the_mean_size": 23.5, "mean_absolute_difference_in_changes_between_members_as_percent_of_their_mean_size": null}, "CCSD(T) against ωB97M-V": {"on_each_member's_sign": {"agree": 3, "disagree": 0}, "on_each_pair's_order": {"agree": 0, "disagree": 0, "too_close_to_tell": 3}, "mean_difference": 0.257, "mean_absolute_difference_as_percent_of_the_mean_size": 13.0, "mean_absolute_difference_in_changes_between_members_as_percent_of_their_mean_size": null}}}]}